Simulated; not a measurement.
{"property": "migration barrier of a dopant or an impurity", "host": "SiC", "host_structure": "3C", "guest": "Fe", "defect": "interstitial Fe", "charge": 0, "unpaired_electrons": 2, "choice_of_charge": "A rough first look in r²SCAN tried the charges +3, +2, +1 and 0. This one was taken as the lowest of those over part of the gap. It needn't be the stable one at a given Fermi level.", "definition": "The highest point of the lowest path that was found on which the guest can travel without end in at least one direction, counted from the defect's lowest form (a form is a relaxed local minimum), at a fixed charge and spin. As for diffusion in equilibrium, the path needn't pass through that form, though a guest that starts there has to get out of it first. The guest may take a host atom's site while that atom stays beside it (within 3.3 Å for the lowest form, unless the path has a lower one, and about 4.7 Å on the way, or 0.3 Å more in the larger cell). It leaves out the energy to form the defect, and any trapping at others.", "method": "Plane-wave PAW DFT in our DFT code, on the host's r²SCAN lattice, with the supercell fixed and all atoms free. Forms were relaxed from many starts and joined by climbing-image elastic bands, in r²SCAN at 420 eV, in 128 sites with one mean-value k-point. The search then went on from its low forms and hops in 250 sites with one mean-value k-point. In all it took 140 relaxations and 82 bands in r²SCAN. r²SCAN's barrier is from single points on the deciding structures, at 520 eV with 2×2×2 k-points. HSE06's adds to each of those the change from r²SCAN to HSE06 in the 128-site cell, where both relaxed the forms and the bands. HSE06 had no search of its own. The number of unpaired electrons was held, and a path on which it changes could be lower. There is no zero-point, thermal, spin–orbit or added dispersion term.", "known_errors": "Against measured barriers of interstitials, r²SCAN missed 13 in covalent semiconductors, mostly silicon, by 0.11 eV on average (at worst 0.75 too low); 5 of H, Li and He in TiO₂, SnO₂ and In₂O₃ by 0.42 eV on average (at worst 1.15 too low); and 10 loosely measured ones, most in nitrides, by 0.43 eV on average (at worst 1.15 too low). HSE06 did about as well. None was of a halogen or in HfO₂, ZrO₂ or Al₂O₃, and a measured barrier can include trapping or be along a harder direction. The search can miss a lower form or path. A second one, with other random starts and twice the effort, moved 3 of 97 barriers by over 0.1 eV. VASP, on the same structures, came within 0.02 eV of 18 r²SCAN barriers of closed-shell defects in hosts with a gap, on average, and 0.11 at worst.", "migration_barrier_eV": {"r2SCAN": 2.86, "HSE06": 2.65}, "r2SCAN_barrier_is_for_travel": "in all three dimensions", "directions": {"about": "These are r²SCAN's as relaxed, and those by extent count from form A. Directions and planes are in the conventional cell, and stand for their equivalents, which together may span more dimensions than one path does. All but the lowest had a lighter search, and so are upper bounds.", "r2SCAN_barriers_by_extent_of_travel_eV": {"in all three dimensions": 2.83}}, "path": {"about": "Structures and energies here are r²SCAN's as relaxed, before the final single points, and energies count from form A. A letter stands for all of a form's copies by symmetry, and a hop may be taken either way. Up to five of the lowest forms are listed, with those on the path. Other atoms than those named may lie well off their sites.", "forms": {"A": {"r2SCAN_energy_eV": 0.0, "is": "Fe between the sites. Nearest to the guest are 4 C at 1.85 to 2.04 Å and 3 Si at 2.22 to 2.23 Å."}, "B": {"r2SCAN_energy_eV": 0.88, "is": "Fe between the sites. Nearest to the guest are 4 Si at 2.06 Å and 6 C at 2.21 to 2.22 Å."}}, "hops": [{"hop": 1, "between": ["B", "A"], "largest_moves": "Fe by 1.8 Å", "r2SCAN_energies_along_it_eV": [0.88, 1.62, 2.83, 1.36, 0.33, 0.0], "is_the_highest": true, "its_moments_or_occupations_change_on_the_way": true}], "a_sequence_of_hops_that_repeats": [1, 1], "at_the_highest_saddle": "Nearest to the guest are 3 C at 1.92 to 2.13 Å and 3 Si at 1.99 to 2.15 Å."}, "other_spins_with_energies_over_this_lowest_form": [{"unpaired_electrons": 0, "is_a_closed_shell": true, "lowest_form_eV": {"r2SCAN_in_the_smaller_cell": 0.71}, "top_of_its_path_eV": {"r2SCAN_in_the_smaller_cell": 3.68}}], "r2SCAN_as_relaxed_by_sites_in_the_supercell_eV": {"128": 2.9, "250": 2.83, "128, for the larger cell's form and saddle": 2.9}, "structures": {"about": "The cells are the host's r²SCAN ones. The atoms are those within 4.5 Å of the guest, in Å from it, as r²SCAN relaxed them. The saddle needn't lie beside the lowest form.", "space_group": "F-43m (216)", "conventional_cell_ang": [[4.356, 0.0, 0.0], [0.0, 4.356, 0.0], [0.0, 0.0, 4.356]], "supercell_ang": [[0.0, 10.891, 10.891], [10.891, 0.0, 10.891], [10.891, 10.891, 0.0]], "lowest_form": ["Fe 0.00 0.00 0.00", "C -1.06 -1.07 -1.07", "C 1.23 1.23 -1.07", "C 1.23 -1.07 1.23", "C -1.06 1.23 1.23", "Si -2.22 0.12 0.12", "Si 0.13 -2.23 0.12", "Si 0.12 0.12 -2.23", "Si 0.08 0.07 2.32", "Si 0.08 2.32 0.07", "Si 2.32 0.07 0.07", "C -3.22 -1.03 1.18", "C -3.22 1.18 -1.03", "C -1.02 -3.22 1.18", "C -1.02 1.18 -3.22", "C 1.19 -3.22 -1.03", "C 1.19 -1.03 -3.22", "C -1.02 -1.02 3.35", "C -1.02 3.35 -1.02", "C 3.36 -1.02 -1.03", "Si -2.12 -2.13 -2.13", "Si -2.10 -2.10 2.25", "Si -2.10 2.26 -2.11", "Si 2.26 -2.11 -2.11", "C 1.18 1.17 3.35", "C 1.18 3.35 1.17", "C 3.36 1.17 1.17", "Si -2.11 2.28 2.28", "Si 2.28 -2.12 2.28", "Si 2.28 2.28 -2.12", "Si 2.26 2.25 2.25"], "highest_saddle": ["Fe 0.00 0.00 0.00", "C -0.08 -0.77 -1.76", "C -0.30 1.81 0.68", "Si -1.71 0.93 -0.40", "C 1.97 -0.56 0.59", "Si 0.92 0.60 1.84", "Si 0.94 -1.84 -0.60", "C -2.47 -0.48 0.60", "Si -1.28 -1.59 1.62", "C -0.22 -2.78 0.57", "C -0.24 -0.51 2.80", "Si 0.85 0.51 -2.70", "Si 0.82 2.78 -0.50", "C 1.91 1.64 -1.57", "Si 3.03 0.56 -0.50", "Si -1.33 -1.64 -2.71", "C -2.57 1.79 -1.69", "Si -1.38 2.81 1.73", "Si 3.02 -1.63 1.68", "C 1.98 1.71 2.80", "C 2.04 -2.81 -1.66", "Si -3.51 -1.60 -0.52", "C -2.43 -2.70 -1.60", "Si -3.54 0.59 1.70", "C -2.45 1.68 2.79", "Si -1.34 -3.81 -0.52", "C -0.25 1.64 -3.75", "Si -1.34 2.77 -2.71", "Si -1.34 0.58 3.86", "C -0.26 3.85 -1.60", "Si 0.85 -3.82 1.68", "Si 0.85 -1.62 3.86", "C 1.97 -0.53 -3.81", "C 1.93 -2.71 2.77", "C 1.94 3.85 0.59", "Si 3.05 -1.62 -2.72", "Si 3.04 2.77 1.66", "C 4.11 -0.53 -1.60", "C 4.11 1.66 0.58"]}, "warnings_in_any_run_including_those_set_aside": {"cutoff_below_recommended": "The cutoff of 420 eV is below the recommended 500 eV.", "changed_orbitals": "An atom's p, d or f electrons moved to other orbitals or atoms between two SCF runs.", "neb_electronic_states": "The barrier may be based on energies from two different electronic states.", "neb_end_point": "The last end point has a residual force of 0.0558 eV/Å, so the barrier from this end point is underestimated."}, "run_times": ["a first look at one charge, with several r²SCAN relaxations side by side, in our DFT code (129 atoms): 387 s on 16 vCPUs (AMD EPYC).", "a stretch of the search, which is many r²SCAN relaxations and elastic bands, in our DFT code, 8 runs (129 to 251 atoms): 1,077 to 8,340 s each on 16 vCPUs (AMD EPYC, Intel Xeon).", "r²SCAN single point, in our DFT code, 6 runs (129 atoms): 14 to 60 s each on 16 vCPUs (AMD EPYC, Intel Xeon).", "r²SCAN single point, at the higher cutoff and on the finer mesh, in our DFT code, 3 runs (251 atoms): 249 to 422 s each on 16 vCPUs (AMD EPYC).", "relaxations in r²SCAN and then in HSE06, in our DFT code (129 atoms): 353 s on 16 vCPUs (AMD EPYC).", "elastic bands in r²SCAN and then in HSE06, with their ends' relaxations, in our DFT code, 2 runs (129 atoms): 1,615 to 1,761 s each on 16 vCPUs (AMD EPYC).", "HSE06 single point, in our DFT code (129 atoms): 168 s on 16 vCPUs (AMD EPYC)."]}